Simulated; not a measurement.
{"formula": "BiIn3S6", "space_group": "P2_1/m", "property": "spin–orbit splittings at the band edges", "method": {"name": "r²SCAN with spin–orbit coupling", "program": "dft", "known_error": "In our tests on 11 semiconductors with no atom heavier than tellurium, r²SCAN's split-off energies were typically 5% under the measured ones (in Carrier and Wei, arXiv:cond-mat/0403409), while its gaps are usually too narrow, and its spin splittings have had only one test against measurement (Sakano et al., arXiv:1205.3005)."}, "notes": ["The bands, and so the gap, were made self-consistent with spin–orbit coupling, with no atom moved.", "The crystal has an inversion, which with time reversal keeps every level twofold, so no band's spins are split.", "Coordinates of k are in the reciprocal axes of the conventional cell.", "The remaining notes are on the crystal's structure and ground state.", "Without spin–orbit coupling, the gap in r²SCAN+rVV10 of a compound of Pb, Bi or Po can be far wider than the real one, as it is in PbTe and Bi₂Te₃.", "With spin–orbit coupling a gap in r²SCAN+rVV10 is usually too narrow, so it needn't be nearer the real one than the gap without."], "values": {"r²SCAN_gap_without_the_coupling_eV": 1.9, "r²SCAN_gap_with_the_coupling_eV": 1.57, "valence_top_at": "near k = (0.02, 0.06, −0.01)", "conduction_bottom_at": "near k = (0.34, 0, −0.08)", "valence_spin_splitting_meV": 0, "valence_spin_splitting_coefficient_α_eV_Å": 0, "conduction_spin_splitting_meV": 0, "conduction_spin_splitting_coefficient_α_eV_Å": 0}, "structure": {"cell": {"a": 10.711, "b": 3.869, "c": 12.47, "beta": 116.81}, "sites": [["Bi", "2e", 0.1004, 0.25, 0.4104], ["In", "2e", 0.2775, 0.25, 0.7884], ["In", "2e", 0.4703, 0.25, 0.3624], ["In", "2e", 0.8807, 0.25, 0.0341], ["S", "2e", 0.0267, 0.25, 0.763], ["S", "2e", 0.1518, 0.25, 0.1072], ["S", "2e", 0.4869, 0.25, 0.7484], ["S", "2e", 0.6606, 0.25, 0.5795], ["S", "2e", 0.664, 0.25, 0.0651], ["S", "2e", 0.8494, 0.25, 0.4053]], "relaxed_in": "r²SCAN+rVV10", "starting_structure": "a calculated one from the Alexandria database"}, "ground_state": {"method": "r²SCAN+rVV10", "program": "dft", "energy_above_hull_meV_per_atom": 25, "magnetic_order": "none"}, "notes_on_the_results": {"notes": ["Without the coupling, neither edge is a threefold level that lies clear of the other bands, so no split-off energy is given."]}, "run_times": {"this_property": ["r²SCAN single point (20 atoms, 18 k-points): 11 s on 4 vCPUs (AMD EPYC).", "r²SCAN single point (20 atoms, 84 k-points): 10 s on 16 vCPUs (AMD EPYC).", "r²SCAN single point with band energies, 3 runs (20 atoms, 18 k-points): from 8 s (bands at 28 k-points) to 13 s (bands at 72 k-points) on 16 vCPUs (AMD EPYC), summing to 32 s.", "r²SCAN+SOC single point with band energies (20 atoms, 18 k-points, with a search for the band edges over many further k-points): 22 s on 16 vCPUs (AMD EPYC).", "Together these used 18 vCPU-minutes."]}}